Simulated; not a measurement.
{"formula": "La2NiTiO6", "space_group": "P2_1/c", "property": "refractive index and optical absorption", "method": {"name": "r²SCAN+U by independent particles, moved to HSE06's gap, without excitons, local fields, phonons or spin–orbit coupling", "program": "dft", "known_error": "We have no test on magnets, and in our tests on 54 other crystals with direct gaps over 1.2 eV, it missed the refractive index measured below the gap by 3% on average."}, "notes": ["In a magnet one shift for all transitions is crude, and those within an ion's own shell, which colour many such crystals, are missing. r²SCAN+U misplaces the f levels of La, so the transitions from or to them are unreliable.", "The onsets share the error of HSE06's gap. In our tests on 44 magnetic insulators of 3d metals, HSE06 missed the measured gap, mostly an edge of absorption, by 0.7 eV on average, and was usually too wide.", "The remaining notes are on the crystal's structure and ground state.", "In our tests on oxides of divalent Mn or Ni, the gap in r²SCAN with a U was mostly too narrow, by up to 1.8 eV.", "r²SCAN+U can choose the wrong magnetic order, or give one to a crystal that really has none."], "values": {"refractive_index_at_long_wavelengths": 2.19, "electronic_permittivity": 4.79, "refractive_index_at_589_nm": 2.25, "refractive_index_at_589_nm_by_polarisation": {"nearly perpendicular to the ab plane": 2.24, "along b": 2.24, "at 7° from a": 2.26}, "birefringence_at_long_wavelengths": 0.023, "birefringence_at_589_nm": 0.024, "abbe_number": 29, "onset_of_direct_absorption_at_1_per_μm_eV": 4.63, "onset_above_band_gap_eV": 0.08, "onset_of_direct_absorption_at_10_per_μm_eV": 4.74, "direct_absorption_at_589_nm_per_μm": 0, "efficiency_of_an_ideal_solar_cell_0.5_μm_thick_by_direct_absorption_percent": 0.0}, "structure": {"cell": {"a": 5.552, "b": 5.587, "c": 9.622, "beta": 125.28}, "sites": [["La", "4e", 0.2422, 0.0351, 0.7492], ["Ni", "2a", 0, 0, 0], ["Ti", "2d", 0.5, 0, 0.5], ["O", "4e", 0.181, 0.2068, 0.4596], ["O", "4e", 0.2521, 0.72, 0.4578], ["O", "4e", 0.3349, 0.0174, 0.2571]], "relaxed_in": "r²SCAN+U (U = 2.4 eV on Ni and 1.4 eV on Ti)", "starting_structure": "a calculated one from the Open Quantum Materials Database"}, "ground_state": {"method": "r²SCAN+U", "program": "dft", "energy_above_hull_meV_per_atom": 0, "magnetic_order": "antiferromagnetic"}, "notes_on_the_results": {"notes": ["Every transition is moved up by 1.07 eV, which makes the least direct gap 4.59 eV, as in HSE06. The band gap in HSE06 is 4.55 eV, and without phonons nothing is absorbed between the two.", "The transition across r²SCAN+U's least direct gap is forbidden or nearly so: its Kane energy 2|p|²/m is under 0.01 eV. The first transition at that point whose mean Kane energy is 1 eV or more lies 1.34 eV higher.", "The polarisations' onsets lie close together: their spread, from where one reaches 1 per μm to where all do, is 0.03 eV.", "Up to 12 eV, the mean ε₂, smoothed, has peaks of 5.4 at 6.3 eV, 5.1 at 7.3 eV, 6.2 at 9.0 eV and 6.0 at 10.6 eV."]}, "run_times": {"this_property": ["HSE06 single point with band energies (40 atoms, 12 k-points, bands at 3 k-points, spin-polarised): 12 min on 16 vCPUs (AMD EPYC).", "r²SCAN+U single point with independent-particle optics, 2 runs (40 atoms, 80 k-points, spin-polarised): 69 s (1 k-point for the optics, 201 empty bands) and 89 min (246 empty bands) on 16 vCPUs.", "Together these used 27 vCPU-hours."]}}